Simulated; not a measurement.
{"formula": "Rb2CaVCl6", "space_group": "Fm-3m", "property": "relaxed structure and formation energy", "method": {"name": "r²SCAN+U+rVV10 (U = 1 eV on V)", "program": "dft", "known_error": "On oxides and halides with a U in our tests, it missed measured formation enthalpies by 0.03 eV per atom and volumes by 2% on average. Its competing phases and elements may have used any of our builds. Put on one zero, their energies agreed within 0.13 meV per atom in nine of ten, but about one magnetic run in fifty ended in another state."}, "notes": ["A learned potential took the relaxation's first steps, and DFT finished it. No distortion of lower symmetry was looked for, except any that an order of spins or orbitals brings, so the crystal may be unstable against one.", "The hull is built from a list of measured and predicted phases of these elements, in the same method. Most of those were relaxed by a learned potential and then loosely by DFT, which in a few left the potential's cell as it was.", "The energies of the metals with a U, and of O₂, F₂ and Cl₂, each have a shift that is fitted to measured formation enthalpies.", "The formation energy is relative to bcc Rb, fcc Ca, V's fitted energy and Cl₂'s fitted energy.", "Our list of phases has no other structure of this formula, so none was compared.", "Its gap is called direct or indirect in the zone of the magnetic cell, which is twice as large as the crystal's primitive cell and folds its bands.", "In our tests on five chlorides and bromides, the gap in r²SCAN with a U was up to 1.5 eV too narrow.", "r²SCAN+U+rVV10 can choose the wrong magnetic order, or give one to a crystal that really has none."], "structure": {"cell": {"a": 10.278}, "sites": [["Rb", "8c", 0.25, 0.25, 0.25], ["Ca", "4a", 0, 0, 0], ["V", "4b", 0.5, 0.5, 0.5], ["Cl", "24e", 0.259, 0, 0]], "relaxed_in": "r²SCAN+U+rVV10 (U = 1 eV on V)", "before_relaxation": {"source": "a calculated one from the Alexandria database", "space_group": "Fm-3m", "cell": {"a": 10.406}, "sites": [["Rb", "8c", 0.25, 0.25, 0.25], ["Ca", "4a", 0, 0, 0], ["V", "4b", 0.5, 0.5, 0.5], ["Cl", "24e", 0.2606, 0, 0]]}}, "values": {"formation_energy_eV_per_atom": -2.234, "energy_above_hull_meV_per_atom": 20, "band_gap_eV": 3.2, "gap_is_direct": true, "least_direct_gap_eV": 3.2, "density_g_per_cm3": 2.9, "volume_Å3_per_atom": 27.15, "magnetic_order": "antiferromagnetic", "kind_of_order_is_decided_in_this_method": true, "net_moment_μB_per_formula_unit": 0.0, "dimensions_of_bonding": 3, "is_polar": false, "nearest_neighbours_Å": {"V–Cl": 2.48, "Ca–Cl": 2.66, "Rb–Cl": 3.64}, "neighbours": {"Rb": "12 Cl at 3.64 Å [RbCl₁₂ cuboctahedron]", "Ca": "6 Cl at 2.66 Å [CaCl₆ octahedron]", "V": "6 Cl at 2.48 Å [VCl₆ octahedron]", "Cl": "1 V at 2.48 Å, 1 Ca at 2.66 Å and 4 Rb at 3.64 Å"}, "lowest_mixture_of_other_formulas": [{"formula": "RbCaCl3", "space_group": "Pnma", "share_of_atoms": 0.5, "formation_energy_eV_per_atom": -2.578, "structure_is_from": "Alexandria"}, {"formula": "RbVCl3", "space_group": "P6_3/mmc", "share_of_atoms": 0.5, "formation_energy_eV_per_atom": -1.929, "structure_is_from": "the Materials Project"}], "energy_above_that_mixture_meV_per_atom": 20}, "notes_on_the_results": {"notes": ["Through its 6 Cl, Ca shares corners with 6 V. Through its 6 Cl, V shares corners with 6 Ca. That count leaves out Rb.", "Occupations of the d shells' natural orbitals, out of 1 for each spin, with U = 1 eV on V: V, majority 0.99 × 3, 0.15 × 2 and minority 0.12 × 2, 0.04 × 3."]}, "run_times": {"relaxation_and_ground_state": ["The learned potential PET-OMat, first guess at the structure, which DFT may not use (10 atoms): 8 s on 4 vCPUs (AMD EPYC).", "r²SCAN+U+rVV10 single point, 7 runs (spin-polarised): from 9 s (10 atoms, 3×3×3 k-mesh, light settings) to 23 s (10 atoms, 4×4×4 k-mesh) on 4 vCPUs (Intel Xeon), summing to 1.8 min.", "r²SCAN+U+rVV10 single point (20 atoms, 108 k-points, spin-polarised): 22 s on 16 vCPUs (Intel Xeon).", "r²SCAN+U+rVV10 relaxation (10 atoms, 4×4×4 k-mesh, spin-polarised, 4 steps): 8 s on 16 vCPUs (Intel Xeon).", "r²SCAN+U+rVV10 single point (10 atoms, 3×3×3 k-mesh, light settings): 14 s on 4 vCPUs (Intel Xeon).", "r²SCAN+U+rVV10 single point with band energies, 2 runs (20 atoms, 108 k-points, spin-polarised): 25 s (bands at 10 k-points) and 33 s (bands at 29 k-points) on 16 vCPUs (Intel Xeon).", "Together these used 32 vCPU-minutes."]}}